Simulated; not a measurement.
{"formula": "SrMgAu2Al", "space_group": "I-4m2", "property": "Bader charges", "method": {"name": "r²SCAN, with Bader's analysis of the density", "program": "our DFT code", "known_error": "In our tests on over 100 crystals, our DFT code's and VASP's mean charges of an element differed by 0.01 e in the median, and by about 0.3 e at most, in perchlorates, where our DFT code's match a calculation with all the electrons."}, "notes": ["A Bader charge is not an oxidation state: in a salt it's usually smaller, and in an alloy it also counts how the atoms share the space.", "Our own script averages the atoms' charges, and gives any maximum of the density on a bond between two like atoms of a non-metal or metalloid to those atoms.", "Electrons between the atoms, as in an electride, count as an atom's unless the density has a maximum there.", "The values leave out spin–orbit coupling."], "values": {"mean_charges_e": {"Sr": 1.43, "Mg": 1.53, "Au": -2.13, "Al": 1.3}, "mean_basin_volumes_Å3": {"Sr": 19.5, "Mg": 6.6, "Au": 36.8, "Al": 12.6}}, "structure": {"cell": {"a": 4.358, "c": 11.826}, "sites": [["Sr", "2a", 0, 0, 0], ["Mg", "2c", 0, 0.5, 0.25], ["Au", "4e", 0, 0, 0.3794], ["Al", "2d", 0, 0.5, 0.75]], "relaxed_in": "r²SCAN", "starting_structure": "a calculated one from the Alexandria database"}, "ground_state": {"method": "r²SCAN", "program": "our DFT code", "energy_above_hull_meV_per_atom": 7, "magnetic_order": "none"}, "run_times": {"this_property": ["Our DFT code, r²SCAN single point with Bader charges (5 atoms, 864 k-points): 17 s on 4 vCPUs (AMD EPYC)."]}}